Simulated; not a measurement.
{"formula": "VMnRuGa", "space_group": "F-43m", "property": "Bader charges", "method": {"name": "r²SCAN, with Bader's analysis of the density", "program": "our DFT code", "known_error": "In our tests on over 100 crystals, our DFT code's and VASP's mean charges of an element differed by 0.01 e in the median, and by about 0.3 e at most, in perchlorates, where our DFT code's match a calculation with all the electrons."}, "notes": ["A Bader charge is not an oxidation state: in a salt it's usually smaller, and in an alloy it also counts how the atoms share the space.", "Our own script averages the atoms' charges, and gives any maximum of the density on a bond between two like atoms of a non-metal or metalloid to those atoms.", "Electrons between the atoms, as in an electride, count as an atom's unless the density has a maximum there.", "The remaining notes are on the crystal's structure and ground state.", "r²SCAN can give a metal moments that are too large, or that the real one lacks, and can choose the wrong order."], "caution": "The crystal's structure or ground state is in some doubt; see the notes after the results.", "structure": {"cell": {"a": 5.97}, "sites": [["V", "4a", 0, 0, 0], ["Mn", "4c", 0.25, 0.25, 0.25], ["Ru", "4d", 0.75, 0.75, 0.75], ["Ga", "4b", 0.5, 0.5, 0.5]], "relaxed_in": "r²SCAN", "starting_structure": "a calculated one from the Open Quantum Materials Database"}, "values": {"mean_charges_e": {"V": 0.94, "Mn": 0.21, "Ru": -1.14, "Ga": -0.01}, "mean_basin_volumes_Å3": {"V": 10.1, "Mn": 12.0, "Ru": 18.2, "Ga": 12.9}}, "ground_state": {"method": "r²SCAN", "program": "our DFT code", "energy_above_hull_meV_per_atom": 90, "magnetic_order": "antiferromagnetic"}, "notes_on_the_results": {"notes": ["The remaining notes are on the crystal's structure and ground state.", "In its magnetic order, a distortion strains the crystal by up to 1.2% and shifts atoms by up to 0.04 Å, which is averaged out in the structure that is given."]}, "run_times": {"this_property": ["Our DFT code, r²SCAN single point with Bader charges (8 atoms, 2,048 k-points, spin-polarised): 44 s on 16 vCPUs (AMD EPYC)."]}}